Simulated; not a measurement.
{"material": "amorphous SiO₂/largely crystalline HfO₂ with an oxide layer of 50% B and 50% Dy", "family": "dipole layers between amorphous silica and largely crystalline hafnia", "design": {"dopant": "B", "codopant": "Dy", "share": 50}, "added_cations_1e14_per_cm2": {"B": 3.63, "Dy": 3.63}, "method": "Learned potentials made this structure. NEP89 quenched the two films, and PET-MAD relaxed them, and then, with every mass set to 25 u, melted the middle of the stack at 5000 K, held it at 3200 K for 4.5 ps, cooled it to 1400 K in 9 ps and then to 100 K, and relaxed it. r²SCAN in our DFT code at 500 eV (PAW, Γ point, dipole correction) then relaxed it for up to 12 steps, towards 0.12 eV/Å. Atoms tagged 0 stayed where the potentials put them, and those tagged 2 moved as one body. The undoped stacks' and crystalline oxides' values were calculated beforehand in our DFT code, with the same PAW files. A threshold shift is the vacuum step of a blank, which is the same stack with a layer of HfO₂, less this stack's. The learned potential is poor for open 4f shells, so it melted Y in place of Dy, and only the DFT relaxation tells the two apart. There Dy is trivalent, with its 4f electrons held in the core, so their levels are left out of the gap.", "check_against_measurements": "This method missed its check: for six elements, differences between mean shifts were 0.32 V off, where 0.25 was allowed and predicting no change gives 0.44. That supports a large change's direction, and not its size. The other quantities are unchecked. No measured shift was compared for B. Measured with Dy alone, in other stacks: about −0.25 V from a 1 nm cap, of which an unknown share reached the interface (Van Elshocht et al., Journal of Vacuum Science and Technology B 27, 209, 2009).", "limits": "There is no silicon channel, gate metal or fixed charge, and the layer was put at the interface by hand. The potentials have no explicit long-range electrostatics. PET-MAD's energies favour large dipoles more than r²SCAN's do, so it probably exaggerates differences between layers. The slab's free faces can set its gap. The melt's height is fixed by an assumed volume for each oxide, which the added thickness mostly repeats.", "note": "This is one small glass. Its step scatters from glass to glass by 0.6 to 1.2 V, depending on the layer, so only the mean of many is a prediction. A state's shares are as our DFT code divides it among the atoms, and another division would give other shares.", "caution": "Some of these results are doubtful; see the notes after them.", "zero_of_the_shifts": "The blank only adds HfO₂ to HfO₂, which should shift nothing, yet its vacuum step lies 0.26 ± 0.05 V from that of the stack with no layer, for an unknown cause. So the zero of these shifts is unsure by about that much, and those from the blank were mostly more negative than the measured ones.", "threshold_shift_of_all_cells_V": {"mean": -0.361, "standard_error": 0.077, "cells": 128, "mean_from_the_stack_with_no_layer": -0.097}, "r2SCAN": {"vacuum_step_hafnia_less_silica_eV": -0.331, "slab_gap_eV": 4.355, "highest_filled_state_shares": {"O": 0.95, "Si": 0.0, "Hf": 0.05, "B": 0.0, "Dy": 0.0}, "lowest_empty_state_shares": {"O": 0.59, "Si": 0.11, "Hf": 0.2, "B": 0.01, "Dy": 0.09}, "threshold_shift_V": -1.262, "largest_force_left_eV_per_angstrom": 0.08, "dopants": {"B": {"effective_coordination_number": 2.99, "oxygen_bond_angstrom": 1.374, "share_of_its_oxygens_on_Si": 0.17, "share_of_its_oxygens_on_Hf": 0.83}, "Dy": {"effective_coordination_number": 5.01, "oxygen_bond_angstrom": 2.245, "share_of_its_oxygens_on_Si": 0.18, "share_of_its_oxygens_on_Hf": 0.86}}, "Si_O_Si_bridges": 44, "oxygens_on_one_Si": 8, "O_O_bonds": 0}, "structure_from_the_learned_potentials": {"cell_angstrom": [10.5, 10.5, 29.0], "elements": "O O O Si O O Si O O Si Si Si O O Si Si O Si O Si O Si Si Si O O Si O Si O O O Si Si O O Si O O Si O O Si O O O O O O O O O O Si O Si Si O O Si O O O O O O O O Si O O O O O O O Hf Hf Hf Hf Hf Hf O Hf O Hf O O O O Hf O Hf O O O Hf O O Hf O O O O O O Hf Hf O O O O Hf Hf O O O O O O O O O O Hf O O O O O Hf Hf Hf Hf O Hf O Hf O O O O O Hf O B O O O O O O Dy O O B O O Dy B B Dy O Dy", "tags": "10010000100000111011110111110010001010000100001011110011000110000111010121122221211111121222112222112211111121212121211121222121221122221212122111111111111111111111", "positions_angstrom": [[0.956, 0.556, 12.669], [1.394, 6.51, 7.476], [8.62, 4.161, 5.219], [9.625, 7.673, 10.834], [8.257, 10.079, 8.758], [5.277, 7.773, 5.691], [3.845, 8.242, 6.258], [9.301, 0.424, 6.657], [5.439, 8.241, 10.21], [4.896, 7.31, 8.969], [1.675, 0.043, 8.844], [8.517, 4.153, 8.347], [9.757, 8.275, 7.39], [2.667, 0.768, 7.807], [8.701, 10.317, 10.316], [7.056, 3.737, 10.788], [3.347, 1.457, 12.391], [6.628, 7.547, 6.544], [4.207, 6.0, 9.658], [2.578, 0.092, 12.986], [3.912, 2.101, 9.86], [6.78, 8.404, 11.168], [4.367, 3.67, 6.262], [3.204, 7.544, 13.082], [9.535, 1.149, 10.854], [6.208, 2.808, 14.464], [7.588, 3.345, 13.75], [9.898, 9.267, 10.629], [2.022, 5.938, 6.094], [6.277, 7.185, 8.111], [8.03, 7.48, 10.578], [3.202, 4.806, 6.127], [3.911, 0.792, 6.797], [8.727, 9.536, 7.308], [6.414, 2.647, 9.729], [3.847, 7.892, 7.862], [0.635, 1.096, 11.149], [3.892, 2.138, 5.839], [4.679, 3.568, 7.851], [0.535, 7.675, 8.197], [0.061, 2.708, 6.388], [7.588, 2.992, 12.114], [7.195, 4.681, 5.889], [7.486, 8.92, 6.477], [1.434, 8.998, 8.44], [0.747, 5.16, 5.377], [7.106, 0.714, 16.274], [3.81, 9.864, 6.016], [0.024, 7.025, 9.63], [7.342, 9.971, 11.122], [3.701, 7.373, 14.599], [1.402, 2.564, 11.088], [7.202, 4.192, 7.427], [10.064, 4.243, 6.038], [5.928, 4.824, 11.249], [4.404, 5.353, 11.146], [5.148, 2.332, 8.779], [7.341, 6.294, 5.828], [0.371, 0.977, 8.643], [3.072, 2.534, 11.158], [1.816, 0.158, 10.431], [2.702, 7.331, 5.504], [9.688, 4.899, 7.49], [8.979, 2.593, 8.463], [5.714, 4.137, 5.411], [9.975, 7.407, 12.398], [3.432, 4.087, 11.49], [8.171, 4.545, 9.884], [9.943, 1.676, 7.512], [4.182, 6.51, 12.261], [5.21, 1.019, 7.793], [6.522, 8.0, 12.67], [9.952, 0.925, 23.781], [2.088, 7.136, 19.251], [7.822, 8.977, 17.758], [1.203, 3.318, 21.765], [2.956, 4.735, 22.247], [1.203, 2.073, 23.353], [8.209, 7.317, 23.356], [4.864, 2.996, 15.895], [6.455, 4.736, 22.246], [6.489, 0.559, 18.288], [7.821, 5.568, 18.281], [8.168, 8.587, 19.736], [0.651, 8.516, 14.259], [4.312, 8.216, 16.315], [9.737, 7.294, 19.192], [8.214, 8.567, 21.774], [4.554, 6.617, 17.609], [1.205, 5.846, 21.966], [9.956, 9.981, 22.259], [1.206, 8.567, 21.773], [9.046, 1.651, 16.329], [2.873, 9.572, 19.914], [9.959, 8.614, 23.736], [2.954, 8.616, 23.729], [8.204, 2.07, 23.351], [2.952, 3.368, 23.721], [6.61, 7.111, 19.692], [1.296, 5.324, 19.584], [9.953, 3.366, 23.727], [4.704, 0.597, 21.962], [8.38, 1.358, 18.302], [0.201, 8.295, 17.121], [6.654, 9.931, 20.064], [1.717, 6.996, 12.785], [9.242, 6.845, 17.175], [4.531, 3.248, 19.628], [4.706, 5.85, 21.958], [2.801, 9.364, 16.584], [6.452, 3.367, 23.717], [9.596, 3.36, 17.411], [2.952, 9.984, 22.255], [7.676, 9.315, 15.827], [2.959, 6.173, 23.775], [6.453, 4.746, 20.031], [8.206, 0.594, 21.967], [9.829, 9.74, 20.127], [5.324, 5.194, 15.817], [3.152, 3.174, 15.113], [2.954, 0.927, 23.778], [1.221, 4.38, 17.876], [1.202, 0.595, 21.968], [4.702, 3.323, 21.763], [6.454, 9.984, 22.255], [6.231, 2.207, 19.396], [6.456, 6.173, 23.774], [0.558, 1.451, 16.0], [8.21, 3.318, 21.765], [8.207, 5.846, 21.963], [0.896, 9.808, 15.864], [3.183, 0.258, 18.263], [4.703, 2.073, 23.347], [4.707, 7.32, 23.353], [9.955, 6.171, 23.779], [9.956, 4.733, 22.251], [10.002, 4.62, 20.151], [1.206, 7.318, 23.357], [1.2, 10.451, 18.042], [6.457, 8.615, 23.727], [4.655, 4.186, 17.752], [4.705, 8.572, 21.771], [6.452, 0.927, 23.775], [0.841, 8.795, 19.168], [4.865, 9.386, 18.1], [6.963, 5.837, 19.313], [3.193, 9.147, 12.611], [4.719, 1.42, 17.228], [3.246, 1.856, 19.442], [8.849, 2.617, 14.533], [2.431, 0.35, 14.564], [5.861, 8.733, 15.278], [8.324, 3.312, 19.397], [8.145, 7.332, 15.59], [7.666, 4.932, 13.828], [4.855, 5.382, 17.078], [3.096, 4.71, 20.152], [9.387, 10.248, 15.478], [6.462, 6.563, 14.213], [0.581, 7.675, 13.204], [0.037, 4.329, 17.195], [1.418, 2.348, 14.357], [10.226, 5.377, 16.373], [4.332, 7.823, 19.679]]}, "structure_after_r2SCAN": {"cell_angstrom": [10.5, 10.5, 29.0], "elements": "O O O Si O O Si O O Si Si Si O O Si Si O Si O Si O Si Si Si O O Si O Si O O O Si Si O O Si O O Si O O Si O O O O O O O O O O Si O Si Si O O Si O O O O O O O O Si O O O O O O O Hf Hf Hf Hf Hf Hf O Hf O Hf O O O O Hf O Hf O O O Hf O O Hf O O O O O O Hf Hf O O O O Hf Hf O O O O O O O O O O Hf O O O O O Hf Hf Hf Hf O Hf O Hf O O O O O Hf O B O O O O O O Dy O O B O O Dy B B Dy O Dy", "tags": "10010000100000111011110111110010001010000100001011110011000110000111010121122221211111121222112222112211111121212121211121222121221122221212122111111111111111111111", "positions_angstrom": [[0.911, 0.646, 12.626], [1.394, 6.51, 7.476], [8.62, 4.161, 5.219], [9.586, 7.687, 10.819], [8.257, 10.079, 8.758], [5.277, 7.773, 5.691], [3.845, 8.242, 6.258], [9.301, 0.424, 6.657], [5.41, 8.287, 10.175], [4.896, 7.31, 8.969], [1.675, 0.043, 8.844], [8.517, 4.153, 8.347], [9.757, 8.275, 7.39], [2.667, 0.768, 7.807], [8.682, 10.335, 10.316], [7.037, 3.774, 10.771], [3.314, 1.496, 12.337], [6.628, 7.547, 6.544], [4.199, 6.006, 9.635], [2.528, 0.158, 12.952], [3.901, 2.116, 9.836], [6.744, 8.445, 11.141], [4.367, 3.67, 6.262], [3.157, 7.594, 13.05], [9.508, 1.176, 10.818], [6.178, 2.937, 14.402], [7.569, 3.451, 13.704], [9.875, 9.283, 10.634], [2.022, 5.938, 6.094], [6.277, 7.185, 8.111], [7.99, 7.519, 10.549], [3.202, 4.806, 6.127], [3.911, 0.792, 6.797], [8.727, 9.536, 7.308], [6.412, 2.664, 9.719], [3.847, 7.892, 7.862], [0.61, 1.14, 11.093], [3.892, 2.138, 5.839], [4.679, 3.568, 7.851], [0.535, 7.675, 8.197], [0.061, 2.708, 6.388], [7.584, 3.039, 12.087], [7.195, 4.681, 5.889], [7.486, 8.92, 6.477], [1.434, 8.998, 8.44], [0.747, 5.16, 5.377], [7.044, 0.869, 16.172], [3.81, 9.864, 6.016], [-0.002, 7.037, 9.62], [7.318, 10.006, 11.11], [3.653, 7.425, 14.56], [1.386, 2.594, 10.984], [7.202, 4.192, 7.427], [10.064, 4.243, 6.038], [5.904, 4.856, 11.226], [4.379, 5.383, 11.134], [5.148, 2.332, 8.779], [7.341, 6.294, 5.828], [0.371, 0.977, 8.643], [3.05, 2.574, 11.116], [1.793, 0.16, 10.428], [2.702, 7.331, 5.504], [9.688, 4.899, 7.49], [8.979, 2.593, 8.463], [5.714, 4.137, 5.411], [9.925, 7.404, 12.374], [3.408, 4.119, 11.458], [8.164, 4.571, 9.87], [9.943, 1.676, 7.512], [4.133, 6.561, 12.214], [5.21, 1.019, 7.793], [6.448, 8.053, 12.633], [9.842, 1.113, 23.65], [1.996, 7.294, 19.171], [7.738, 9.103, 17.619], [1.092, 3.506, 21.634], [2.845, 4.924, 22.116], [1.092, 2.261, 23.222], [8.098, 7.506, 23.226], [4.776, 3.115, 15.783], [6.344, 4.925, 22.115], [6.393, 0.726, 18.18], [7.7, 5.735, 18.151], [8.064, 8.754, 19.616], [0.594, 8.604, 14.175], [4.243, 8.339, 16.255], [9.631, 7.452, 19.098], [8.104, 8.755, 21.643], [4.469, 6.718, 17.521], [1.094, 6.034, 21.835], [9.845, 10.17, 22.128], [1.096, 8.755, 21.642], [8.993, 1.776, 16.279], [2.772, 9.731, 19.81], [9.848, 8.802, 23.605], [2.844, 8.804, 23.598], [8.094, 2.259, 23.22], [2.842, 3.556, 23.591], [6.506, 7.277, 19.581], [1.184, 5.48, 19.47], [9.843, 3.555, 23.596], [4.593, 0.785, 21.832], [8.287, 1.505, 18.227], [0.124, 8.421, 17.036], [6.562, 10.107, 19.936], [1.673, 7.033, 12.755], [9.133, 7.019, 17.079], [4.412, 3.4, 19.521], [4.595, 6.038, 21.827], [2.705, 9.444, 16.502], [6.341, 3.555, 23.586], [9.504, 3.508, 17.319], [2.842, 10.172, 22.125], [7.584, 9.478, 15.69], [2.848, 6.361, 23.644], [6.345, 4.914, 19.901], [8.096, 0.782, 21.836], [9.723, 9.904, 20.0], [5.266, 5.299, 15.73], [3.086, 3.277, 14.96], [2.843, 1.115, 23.647], [1.132, 4.536, 17.762], [1.091, 0.783, 21.837], [4.591, 3.512, 21.632], [6.343, 10.173, 22.124], [6.119, 2.377, 19.257], [6.345, 6.362, 23.643], [0.506, 1.578, 15.93], [8.099, 3.506, 21.634], [8.096, 6.035, 21.832], [0.816, 9.919, 15.786], [3.084, 0.392, 18.156], [4.592, 2.261, 23.216], [4.597, 7.508, 23.222], [9.844, 6.36, 23.648], [9.845, 4.921, 22.12], [9.883, 4.8, 20.019], [1.095, 7.507, 23.227], [1.107, 10.593, 17.935], [6.346, 8.804, 23.596], [4.528, 4.289, 17.629], [4.595, 8.76, 21.64], [6.341, 1.115, 23.645], [0.747, 8.95, 19.087], [4.769, 9.512, 18.012], [6.849, 6.008, 19.19], [3.137, 9.203, 12.585], [4.62, 1.53, 17.084], [3.156, 1.992, 19.323], [8.837, 2.733, 14.471], [2.364, 0.455, 14.516], [5.762, 8.873, 15.207], [8.206, 3.498, 19.284], [8.077, 7.497, 15.458], [7.658, 5.037, 13.747], [4.759, 5.489, 16.979], [2.991, 4.874, 20.02], [9.326, 10.378, 15.391], [6.43, 6.644, 14.205], [0.536, 7.719, 13.162], [-0.064, 4.486, 17.104], [1.313, 2.459, 14.268], [10.1, 5.537, 16.297], [4.214, 7.957, 19.59]]}, "notes_on_the_results": {"known_limit": "Where our DFT code holds a lanthanide's 4f shell in the core, it uses pslibrary's PAW files with an added f projector. That projector was set by agreement with VASP, so a repeat in VASP isn't wholly independent. "}, "run_times": ["melt and quench of 2 cells with the learned potential PET-MAD, 64 runs (164 atoms): 2,063 to 5,415 s each on 4 vCPUs (AMD EPYC, Intel Xeon).", "r²SCAN relaxation in our DFT code, 128 runs (164 atoms): 121 to 945 s each on 16 vCPUs (AMD EPYC, Intel Xeon).", "HSE06 single point in our DFT code, 4 runs (164 atoms): 488 to 1,310 s each on 16 vCPUs (AMD EPYC, Intel Xeon)."]}